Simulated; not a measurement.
{"formula": "Cu8Ag", "space_group": "I4/mmm", "property": "Bader charges", "method": {"name": "r²SCAN, with Bader's analysis of the density", "program": "our DFT code", "known_error": "In our tests on over 100 crystals, our DFT code's and VASP's mean charges of an element differed by 0.01 e in the median, and by about 0.3 e at most, in perchlorates, where our DFT code's match a calculation with all the electrons."}, "notes": ["A Bader charge is not an oxidation state: in a salt it's usually smaller, and in an alloy it also counts how the atoms share the space.", "Our own script averages the atoms' charges, and gives any maximum of the density on a bond between two like atoms of a non-metal or metalloid to those atoms.", "Electrons between the atoms, as in an electride, count as an atom's unless the density has a maximum there."], "values": {"mean_charges_e": {"Cu": 0.01, "Ag": -0.09}, "mean_basin_volumes_Å3": {"Cu": 11.7, "Ag": 15.4}}, "structure": {"cell": {"a": 2.622, "c": 31.738}, "sites": [["Cu", "4e", 0, 0, 0.1169], ["Cu", "4e", 0, 0, 0.2234], ["Cu", "4e", 0, 0, 0.3299], ["Cu", "4e", 0, 0, 0.4362], ["Ag", "2a", 0, 0, 0]], "relaxed_in": "r²SCAN", "starting_structure": "a calculated one from the Open Quantum Materials Database"}, "ground_state": {"method": "r²SCAN", "program": "our DFT code", "energy_above_hull_meV_per_atom": 45, "magnetic_order": "none"}, "run_times": {"this_property": ["Our DFT code, r²SCAN single point with Bader charges (9 atoms, 784 k-points): 41 s on 4 vCPUs (AMD EPYC)."]}}